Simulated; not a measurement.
{"formula": "ErCo9Si2", "space_group": "I4_1/amd", "property": "magnetic ground state among collinear orders", "method": {"name": "r²SCAN", "program": "our DFT code", "known_error": "On metals of V to Ni other than oxides and halides in our tests, it told rightly whether a magnet has a net moment or is an antiferromagnet in 82 of 96, made strong magnets' net moments 14% too large on average, and gave moments to 13 of 22 that have no magnetic order. Its competing phases and elements may have used any of our builds. Put on one zero, their energies agreed within 0.13 meV per atom in nine of ten, but about one magnetic run in fifty ended in another state."}, "notes": ["The moments are spins alone, and a site's is that within a sphere whose radius is about 0.4 of its atom's shortest bond.", "A label such as Co1 counts that element's sites, in the structure's order.", "Moments that are too large can reverse the polarisation's sign, as they do in iron.", "Er is calculated as trivalent, with its 4f electrons held in the core, so their moment and levels are left out. Its PAW file is pslibrary's, regenerated with an added f projector that was set by agreement with VASP.", "r²SCAN puts the magnetic metals Cr, Fe and Co too low in energy beside many of their compounds, so one that has been made can seem unstable, most of all where that element is among its competing phases.", "In our tests r²SCAN made most magnetic metals' net moments too large, a few by over half. A weak moment can be several times too large, and even a large one may not be real."], "caution": "Some of these results are doubtful; see the notes after them.", "values": {"magnetic_order_without_4f_moments": "ferromagnetic", "kind_of_order_is_decided_in_this_method": true, "net_moment_without_4f_moments_μB_per_formula_unit": 12.58, "magnetisation_without_4f_moments_T": 1.01, "site_moments_without_4f_moments_μB": {"Er": -0.18, "Co1": 1.55, "Co2": 1.57, "Si": -0.08}, "spin_polarisation_at_fermi_level_percent_without_4f_moments": -47, "list_of_orders": [{"order": "parallel spins", "energy_meV_per_magnetic_atom": 0}, {"order": "spins opposed in none of the Co2–Co2 pairs at 2.31 Å, none at 2.42 Å and all at 2.45 Å", "energy_meV_per_magnetic_atom": 66}, {"order": "spins opposed in none of the Co2–Co2 pairs at 2.31 Å, all at 2.42 Å and none at 2.45 Å", "energy_meV_per_magnetic_atom": 95}, {"order": "spins opposed in none of the Co2–Co2 pairs at 2.31 Å, 3/4 at 2.42 Å and half at 2.45 Å", "energy_meV_per_magnetic_atom": 99}, {"order": "spins opposed in all of the Co2–Co2 pairs at 2.31 Å, none at 2.42 Å and none at 2.45 Å", "energy_meV_per_magnetic_atom": 132}]}, "structure": {"origin_choice": 2, "cell": {"a": 9.541, "c": 6.353}, "sites": [["Er", "4a", 0, 0.75, 0.125], ["Co", "4b", 0, 0.25, 0.375], ["Co", "32i", 0.1213, 0.0431, 0.1866], ["Si", "8d", 0, 0, 0.5]], "relaxed_in": "r²SCAN", "starting_structure": "a calculated one from the Materials Project"}, "ground_state": {"method": "r²SCAN", "program": "our DFT code", "energy_above_hull_meV_per_atom": 92}, "notes_on_the_results": {"notes": ["By their coarse meshes of k-points, the list's energies can be several meV off.", "The polarisation is averaged over about 0.1 eV, and is negative since it favours the minority spin.", "This is the lowest state found from 12 collinear starts. The list's distances and energies, per Co, are from rougher runs with fewer k-points, on the structure relaxed from parallel spins. With the two compared states relaxed and with the full k-points, the best other state lies 61 meV per Co higher. The list leaves out further states, from +142 up."]}}